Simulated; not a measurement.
{"formula": "Ba6IrPd2Au", "space_group": "R3", "property": "orbital make-up of the electronic states", "method": {"name": "r²SCAN, with Löwdin's projections of the states", "program": "our DFT code", "known_error": "In our tests on 61 crystals, our DFT code and VASP agreed within 0.05 eV on a centre and 1 point on a share nine times in ten, but another choice of orbitals often changes a share by 10 to 60% of itself, and typically moves a centre by 0.1 eV, or by 0.3 for an early metal's d and 0.7 for a metal's p."}, "notes": ["Our DFT code projects the states on free atoms' orbitals, made orthogonal by Löwdin's method, and our own script averages over energy, so counts and shares are approximate.", "The values leave out spin–orbit coupling."], "caution": "The crystal's structure or ground state is in some doubt; see the notes after the results.", "structure": {"cell": {"a": 7.868, "c": 22.415}, "sites": [["Ba", "9b", 0.0051, 0.326, 0], ["Ba", "9b", 0.0083, 0.6963, 0.8408], ["Ir", "3a", 0, 0, 0.9241], ["Pd", "3a", 0, 0, 0.2529], ["Pd", "3a", 0, 0, 0.7461], ["Au", "3a", 0, 0, 0.4246]], "relaxed_in": "r²SCAN", "starting_structure": "a calculated one from the Alexandria database"}, "values": {"filled_shells": null, "shares_at_the_fermi_level_percent": null}, "ground_state": {"method": "r²SCAN", "program": "our DFT code", "energy_above_hull_meV_per_atom": 57, "magnetic_order": "ferromagnetic", "kind_of_order_is_decided_in_this_method": false}, "notes_on_the_results": {"notes": ["A run for this analysis departs from the ground state's: a moment differs by 0.35 μB. So one of the two isn't converged, or they are in different states. For that reason its figures, which follow, don't count as the crystal's values. Filled states per atom, of the shells that this analysis covers, with their centre, and in brackets their mean energies around the 10% and the 90% mark: Ba 5p, 6.0 electrons at −13.95 eV (−14.17 to −13.79); Ir 5d, 8.9 electrons at −1.70 eV (−2.01 to −1.43); Pd 4d, 9.7 electrons at −2.61 eV (−2.78 to −2.36); Au 5d, 9.9 electrons at −4.59 eV (−4.61 to −4.57). Energies are from the Fermi level, and states are counted down to −12 eV, or −17 for Ba 5p. A shell may have gaps between its marks, and a little weight in a distant band can pull either one far out.", "A run for this analysis departs from the ground state's: a moment differs by 0.35 μB. So one of the two isn't converged, or they are in different states. For that reason its figures, which follow, don't count as the crystal's values. States at the Fermi level, per eV and per atom of each element: Ba 5d 0.573, Ir 5d 0.133, Pd 4d 0.052 and Au 5d 0.022. So the states there are 60% Ba 5d, 2% Ir 5d, 2% Pd 4d and 35% in other orbitals. The d shell of Ba is wide enough to take in part of its neighbours' states, so its share can be too high. All the states, of both spins, per eV and atom: 0.570 at the Fermi level. Below it they average 0.667 over 0.3 eV and 0.451 over 1.5 eV, and above it 0.597 and 0.911. Within 1.5 eV of the Fermi level, and averaged over about 0.1 eV, that density is highest (1.64) at the lower end of that range. It is lowest (0.005) at −0.85 eV.", "The remaining notes are on the crystal's structure and ground state.", "The magnetic order is undecided, since no order with opposed spins was tried. DFT often gives a metal weak moments that the real one lacks, so this one's may not be real."]}, "run_times": {"this_property": ["Our DFT code, r²SCAN single point with density of states, 4 runs (10 atoms, 10×10×10 k-mesh for the density of states, spin-polarised): from 6.4 min (6×6×6 k-mesh) to 8.2 min (8×8×8 k-mesh) on 16 vCPUs (AMD EPYC), summing to 29 min.", "Of these, the runs added for the analysis of the shells (methods run: r²SCAN) used 3.7 vCPU-hours.", "Of these, the runs added for the analysis of the Fermi level (methods run: r²SCAN) used 4.1 vCPU-hours.", "A calculation may also rest on runs that weren't added for it."]}}